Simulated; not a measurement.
{"formula": "Fe4Pd3Pt", "space_group": "Pmma", "property": "magnetic ground state among collinear orders", "method": {"name": "r²SCAN", "program": "dft", "known_error": "On metals of V to Ni other than oxides and halides in our tests, it told rightly whether a magnet has a net moment or is an antiferromagnet in 82 of 96, made strong magnets' net moments 14% too large on average, and gave moments to 13 of 22 that have no magnetic order. Its competing phases and elements may have used any of our builds. Put on one zero, their energies agreed within 0.13 meV per atom in nine of ten, but about one magnetic run in fifty ended in another state."}, "notes": ["The moments are spins alone, and a site's is that within a sphere whose radius is about 0.4 of its atom's shortest bond.", "A label such as Fe1 counts that element's sites, in the structure's order.", "The values with spin–orbit coupling rest on a further run, with no atom moved and the spins started along c. All the others leave it out.", "Moments that are too large can reverse the polarisation's sign, as they do in iron.", "r²SCAN puts the magnetic metals Cr, Fe and Co too low in energy beside many of their compounds, so one that has been made can seem unstable, most of all where that element is among its competing phases.", "In our tests r²SCAN made most magnetic metals' net moments too large, a few by over half. A weak moment can be several times too large, and even a large one may not be real."], "caution": "Some of these results are doubtful; see the notes after them.", "values": {"magnetic_order": "ferromagnetic", "kind_of_order_is_decided_in_this_method": true, "net_moment_μB_per_formula_unit": 13.96, "magnetisation_T": 1.48, "site_moments_μB": {"Fe1": 3.24, "Fe2": 3.28, "Pd1": 0.33, "Pd2": 0.38, "Pd3": 0.37, "Pt": 0.41}, "spin_polarisation_at_fermi_level_percent": -61, "with_spin_orbit": {"sizes_of_spin_moments_μB": {"Fe": 3.26, "Pd": 0.36, "Pt": 0.41}, "net_spin_moment_μB_per_formula_unit": 13.97}, "without_it_on_the_same_k_points": {"sizes_of_spin_moments_μB": {"Fe": 3.26, "Pd": 0.36, "Pt": 0.41}, "net_spin_moment_μB_per_formula_unit": 13.99}, "list_of_orders": [{"order": "parallel spins", "energy_meV_per_magnetic_atom": 0}, {"order": "spins opposed in none of the Fe2–Fe2 pairs at 2.65 Å, none of the Fe1–Fe2 pairs at 2.71 Å, none of the Fe1–Fe1 pairs at 2.74 Å and all of the Fe1–Fe2 pairs at 3.73 Å", "energy_meV_per_magnetic_atom": 48}, {"order": "spins opposed in none of the Fe2–Fe2 pairs at 2.65 Å, none of the Fe1–Fe2 pairs at 2.71 Å, all of the Fe1–Fe1 pairs at 2.74 Å and none of the Fe1–Fe2 pairs at 3.73 Å", "energy_meV_per_magnetic_atom": 87}, {"order": "spins opposed in all of the Fe2–Fe2 pairs at 2.65 Å, none of the Fe1–Fe2 pairs at 2.71 Å, none of the Fe1–Fe1 pairs at 2.74 Å and none of the Fe1–Fe2 pairs at 3.73 Å", "energy_meV_per_magnetic_atom": 92}]}, "structure": {"cell": {"a": 8.767, "b": 5.433, "c": 4.621}, "sites": [["Fe", "4g", 0, 0.2521, 0], ["Fe", "4k", 0.25, 0.2557, 0.3464], ["Pd", "2c", 0, 0, 0.5], ["Pd", "2e", 0.25, 0, 0.8577], ["Pd", "2f", 0.25, 0.5, 0.8551], ["Pt", "2d", 0, 0.5, 0.5]], "relaxed_in": "r²SCAN", "starting_structure": "a calculated one from the Alexandria database"}, "ground_state": {"method": "r²SCAN", "program": "dft", "energy_above_hull_meV_per_atom": 28}, "notes_on_the_results": {"notes": ["By their coarse meshes of k-points, the list's energies can be several meV off.", "The polarisation is averaged over about 0.1 eV, and is negative since it favours the minority spin.", "This is the lowest state found from 34 collinear starts. The list's distances and energies, per Fe, are from rougher runs with fewer k-points, on the structure relaxed from parallel spins. With the two compared states relaxed and with the full k-points, the best other state lies 44 meV per Fe higher. The list leaves out further states, from +90 up."]}}